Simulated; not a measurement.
{"formula": "PdAu2Te6", "space_group": "P-31m", "property": "Mössbauer parameters", "of": {"nucleus": "197Au"}, "method": {"name": "r²SCAN+rVV10", "program": "dft", "known_error": "Those of linear gold(I) were 11 to 38% too small, and those of square-planar gold(III) up to 1.9 mm/s off, most of all where the measured one is near zero."}, "notes": ["Spin–orbit coupling is left out, which can move the gradients at and beside Au and Te. In our tests it moved some heavy elements' by next to nothing, and Bi's in Bi₂Se₃ by over half."], "structure": {"cell": {"a": 7.167, "c": 5.128}, "sites": [["Pd", "1a", 0, 0, 0], ["Au", "2c", "1/3", "2/3", 0], ["Te", "6k", 0.3217, 0, 0.2818]], "relaxed_in": "r²SCAN+rVV10", "starting_structure": "a calculated one from the Alexandria database"}, "values": {"sites": {"Au": {"isomer_shift_mm_per_s": null, "quadrupole_splitting_mm_per_s": 0.52, "Vzz_1e21_V_per_m2": 4.94, "asymmetry": 0, "Vzz_axis": "along c"}}}, "ground_state": {"method": "r²SCAN+rVV10", "program": "dft", "energy_above_hull_meV_per_atom": 7, "magnetic_order": "none"}, "notes_on_the_results": {"notes": ["The parameters are for atoms at rest. Velocities are for the γ ray of 77.3 keV. The splitting has the sign of eQVzz, for the ground level's tabulated quadrupole moment Q of +547 mb (Stone, IAEA, INDC(NDS)-0833, 2021).", "At Au the isomer shift comes out as +1.54 mm/s.", "By Löwdin's projections in the DFT code, Au's d orbitals hold 9.59 electrons, and dxy + dx²−y² − (dxz + dyz)/2 − dz² is −0.03, with z along the axis of Vzz. These counts move charge from anions to cations, so they compare only between sites with like neighbours, and to about 0.03 electron. A positive imbalance makes Vzz more positive, but uneven p orbitals, which aren't counted, often outweigh it.", "The isomer shift is against a source in Pt, from the density at the nucleus by a straight line that is fitted to the measured shifts of 12 sites. It misses those by nearly a fifth of their range, so the shift isn't given as a value."]}, "run_times": {"this_property": ["r²SCAN+rVV10 single point with electric field gradients (9 atoms, 2,304 k-points): 74 s on 4 vCPUs (Intel Xeon).", "r²SCAN+rVV10 single point with electric field gradients on a coarser k-mesh as a check (9 atoms, 750 k-points): 48 s on 4 vCPUs (Intel Xeon).", "r²SCAN+rVV10 single point (9 atoms, 490 k-points): 10 s on 16 vCPUs (AMD EPYC).", "Together these used 11 vCPU-minutes."]}}